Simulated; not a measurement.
{"formula": "ZnIn2TeSe3", "space_group": "P1", "property": "surface energy and band edges", "of": {"face": "(1 0 0)", "terminations": ["Te, with Zn at 0.72 Å beneath it as cut", "Se, with In at 0.83 Å beneath it as cut"]}, "method": {"name": "r²SCAN+rVV10 on a slab", "program": "dft"}, "notes": ["The cut breaks 2.6 In–Te (2.78 Å) and 2.6 Zn–Se (2.47 Å) bonds per nm², for the two new faces together.", "The slab's two sides differ, so its energy and stress are their means, and any pair of numbers is in the order of the terminations.", "The slab is bare and stoichiometric. A learned potential (PET-OMat) chose its cut.", "The values leave out spin–orbit coupling.", "The remaining notes are on the crystal's structure and ground state.", "The gap in r²SCAN+rVV10 is typically 20 to 30% too narrow, by our tests."], "caution": "Some of these results are doubtful; see the notes after them.", "values": {"mean_surface_energy_J_per_m2": null, "ionisation_energy_eV": null, "electron_affinity_eV": null}, "structure": {"cell": {"a": 5.817, "b": 5.836, "c": 7.105, "alpha": 113.3, "beta": 113.18, "gamma": 90.82}, "sites": [["Zn", "1a", 0, 0, 0], ["In", "1a", 0.2588, 0.7745, 0.5139], ["In", "1a", 0.4881, 0.5154, 0.0026], ["Te", "1a", 0.8619, 0.3536, 0.2822], ["Se", "1a", 0.0892, 0.1414, 0.7466], ["Se", "1a", 0.385, 0.9214, 0.26], ["Se", "1a", 0.6464, 0.6243, 0.7455]], "relaxed_in": "r²SCAN+rVV10", "starting_structure": "a calculated one from the Open Quantum Materials Database", "slab": {"atoms": 28, "thickness_A": 21.0, "surface_cell": {"a": 5.84, "b": 7.1, "gamma": 113.3}}}, "ground_state": {"method": "r²SCAN+rVV10", "program": "dft", "energy_above_hull_meV_per_atom": 9, "magnetic_order": "none"}, "notes_on_the_results": {"notes": ["As cut, the slab has an electric field inside, from a polar cut or from charge that passes between its sides, and it wasn't relaxed. Another termination of this face needn't have one. Such a field tilts a slab's levels, and makes its energy depend on its thickness. So its figures are unreliable, and none is given as a value."], "on_the_method": {"known_error": "None applies, since it gives no value."}}, "run_times": {"this_property": ["The learned potential PET-OMat, first guess at the structure, which DFT may not use (7 atoms): 10 s on 4 vCPUs (AMD EPYC).", "The learned potential PET-OMat, screening and relaxations of candidate slabs, 6 runs (at most 128 atoms): from 55 s (1 face) to 4.2 min (14 faces) on 16 vCPUs (AMD EPYC), summing to 10 min.", "r²SCAN+rVV10 single point, 34 runs: from 9 s (14 atoms, 40 k-points) to 4.7 min (56 atoms, 50 k-points, cell with vacuum) on 16 vCPUs (AMD EPYC), summing to 41 min.", "r²SCAN+rVV10 single point, 6 runs (7 atoms): from 10 s to 13 s (both of those: 60 k-points) on 4 vCPUs (AMD EPYC), summing to 69 s.", "r²SCAN+rVV10 relaxation in a fixed cell, 2 runs (6 k-points, cell with vacuum): 78 s (42 atoms, 7 steps) and 3.6 min (56 atoms, 17 steps) on 16 vCPUs (AMD EPYC).", "r²SCAN+rVV10 single point with band energies (56 atoms, 15 k-points, bands at 22 k-points, cell with vacuum): 3.2 min on 16 vCPUs (AMD EPYC).", "r²SCAN+rVV10 single point with band energies, 2 runs (7 atoms, bands at 1 k-point): 8 s (45 k-points) and 16 s (100 k-points) on 4 vCPUs (AMD EPYC).", "HSE06 single point with band energies (7 atoms, 100 k-points, bands at 2 k-points): 40 s on 16 vCPUs (AMD EPYC).", "HSE06 single point (42 atoms, 6 k-points, cell with vacuum): 3.3 min on 16 vCPUs (AMD EPYC).", "Together these used 17 vCPU-hours.", "These runs were for 11 cuts of its faces together."]}}